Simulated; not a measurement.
{"material": "β-Al₁.₅In₀.₅O₃/β-Al₀.₇₅Ga₁.₂₅O₃ on β-Ga₂O₃(−201)", "family": "junctions of β-Ga₂O₃'s alloys", "design": {"substrate": "beta-Ga2O3", "face": "-201", "first": "beta-Al1.5In0.5O3", "second": "beta-Al0.75Ga1.25O3"}, "junction": "β-Al₁.₅In₀.₅O₃/β-Al₀.₇₅Ga₁.₂₅O₃ on β-Ga₂O₃(−201)", "structure": "β-gallia", "substrate": "β-Ga₂O₃", "face": "(−201)", "method": {"program": "dft", "version": "0.2.0 for most permittivities and relaxations of superlattices", "settings": "PAW at 520 eV. Each layer is relaxed in r²SCAN as a strained bulk crystal. Its band edges are those of a dielectric-dependent hybrid, which is PBE0 with its share of exact exchange set once to the inverse of the layer's electronic permittivity in r²SCAN. r²SCAN adds the shifts from a finer k-mesh and from spin–orbit coupling. The potentials at the atoms of an r²SCAN superlattice line up the two layers, whose middles are held while the interfaces relax, and the barriers are the mean of its two interfaces'."}, "check_against_measurements": {"summary": "The barrier for electrons was compared with 10 measured junctions of β-(Al,Ga)₂O₃ on β-Ga₂O₃ (Bhuiyan et al., 2020, 2021 and 2023; Wakabayashi et al., 2018), each a valence offset from photoemission plus measured gaps, with up to 52% Al, which was rounded to eighths. Its mean error was 0.07 eV in a value and 0.12 eV in a change between two junctions, but nine of the ten come from one laboratory and are uncertain by 0.15 to 0.2 eV, and four are on (100), which isn't offered here since its calculated value depends by up to 0.2 eV on where the alloy's cell is cut. The barrier for holes, on which the type of alignment rests, failed its check, and the face's effect, alloys with In or more Al, other substrates and the gaps are unchecked.", "properties": {"barrier for electrons": {"bar": "met", "least_change_taken_as_resolved": "0.2 eV"}}, "failed": {"barrier for holes": "an error in a change of 0.133 eV, against a bar of 0.06 and 0.125 for predicting no change"}}, "warnings": "An alloy is one small ordered cell, the interfaces are undoped, and the atoms don't vibrate. Whether a layer could be grown, or would relax its strain, separate or take another structure, is untested.", "definitions": "The barrier for electrons is the second layer's conduction edge less the first's, and that for holes is the first's valence edge less the second's. Of the four methods, the last is the result, and the only one that the check against measurements speaks of. The substrate only sets the lattice in the plane. Strain is positive under tension, against a lattice that in an alloy is interpolated linearly between calculated ones.", "barriers_from_the_first_layer_into_the_second_eV": {"r²SCAN": {"electrons": -0.435, "holes": 0.225}, "HSE06": {"electrons": -0.346, "holes": 0.204}, "dielectric-dependent hybrid": {"electrons": -0.416, "holes": 0.042}, "that hybrid with spin–orbit coupling": {"electrons": -0.417, "holes": 0.041}}, "calculated_alignment": "between straddling and staggered, as one barrier is under 0.1 eV", "layers": [{"material": "β-Al₁.₅In₀.₅O₃", "is_an_ordered_model_of_an_alloy": true, "strains_along_the_cell_vectors_in_the_plane_percent": [-0.7, 0.13], "principal_strains_in_the_plane_percent": [-0.7, 0.13], "strain_along_the_growth_percent": 0.64, "mean_bonds_A": {"In–O": 2.135, "Al–O": 1.966, "Al–O in tetrahedra": 1.773}, "electronic_permittivity_r2scan": 3.22, "share_of_exact_exchange": 0.311, "orbitals_of_the_edges_r2scan": {"valence": {"O 2p": 0.969, "Al 3p": 0.02}, "conduction": {"O 2s": 0.283, "O 2p": 0.094, "In 5s": 0.316, "In 5p": 0.022, "Al 3s": 0.277, "Al 3p": 0.008}}, "gap_eV": {"r²SCAN": 3.689, "HSE06": 4.748, "dielectric-dependent hybrid": 6.105, "that hybrid with spin–orbit coupling": 6.107}, "structure_before_relaxing_A": {"symbols": ["O", "O", "O", "O", "O", "O", "O", "O", "O", "O", "O", "O", "In", "Al", "In", "Al", "Al", "Al", "Al", "Al"], "cell": [[14.736743, 0.0, 0.0], [0.0, 3.039, 0.0], [3.419624, 0.0, 4.662337]], "positions": [[3.291515, 0.0, 1.011727], [10.659887, 1.5195, 1.011727], [13.057498, 0.0, 1.025714], [5.689126, 1.5195, 1.025714], [8.215625, 0.0, 1.235519], [15.583997, 1.5195, 1.235519], [9.940742, 0.0, 3.426818], [2.57237, 1.5195, 3.426818], [5.098869, 0.0, 3.636623], [12.467241, 1.5195, 3.636623], [14.864852, 0.0, 3.65061], [7.496481, 1.5195, 3.65061], [5.031011, 0.0, 0.027974], [12.399382, 1.5195, 0.027974], [13.125357, 0.0, 4.634363], [5.756985, 1.5195, 4.634363], [14.726992, 0.0, 1.795], [7.35862, 1.5195, 1.795], [3.429376, 0.0, 2.867337], [10.797747, 1.5195, 2.867337]]}, "structure_after_relaxing_A": {"symbols": ["O", "O", "O", "O", "O", "O", "O", "O", "O", "O", "O", "O", "In", "Al", "In", "Al", "Al", "Al", "Al", "Al"], "cell": [[14.736743, 0.0, 0.0], [0.0, 3.039, 0.0], [3.430259, 0.0, 4.684095]], "positions": [[3.108828, -0.0, 1.102677], [10.919621, 1.5195, 1.043798], [13.232139, 0.0, 0.911394], [5.725048, 1.5195, 1.155835], [8.078331, -0.0, 1.393071], [15.531654, 1.5195, 1.266395], [10.088671, 0.0, 3.291024], [2.635349, 1.5195, 3.4177], [4.934863, -0.0, 3.772701], [12.441954, 1.5195, 3.52826], [15.058174, 0.0, 3.581418], [7.247382, 1.5195, 3.640297], [4.973651, -0.0, -0.023562], [12.570329, 1.5195, -0.033786], [13.193351, 0.0, 4.707657], [5.596673, 1.5195, 4.717881], [14.787523, 0.0, 1.78316], [7.28873, 1.5195, 1.870573], [3.379479, -0.0, 2.900934], [10.878273, 1.5195, 2.813522]]}}, {"material": "β-Al₀.₇₅Ga₁.₂₅O₃", "is_an_ordered_model_of_an_alloy": true, "strains_along_the_cell_vectors_in_the_plane_percent": [1.42, 1.6], "principal_strains_in_the_plane_percent": [1.42, 1.6], "strain_along_the_growth_percent": -1.12, "mean_bonds_A": {"Al–O": 1.952, "Ga–O": 2.003, "Ga–O in tetrahedra": 1.851}, "electronic_permittivity_r2scan": 3.48, "share_of_exact_exchange": 0.288, "orbitals_of_the_edges_r2scan": {"valence": {"O 2p": 0.984, "Ga 3d": 0.01}, "conduction": {"O 2s": 0.306, "O 2p": 0.051, "Al 3s": 0.138, "Ga 4s": 0.497, "Ga 4p": 0.007}}, "gap_eV": {"r²SCAN": 3.48, "HSE06": 4.606, "dielectric-dependent hybrid": 5.731, "that hybrid with spin–orbit coupling": 5.731}, "structure_before_relaxing_A": {"symbols": ["O", "O", "O", "O", "O", "O", "O", "O", "O", "O", "O", "O", "Al", "Al", "Al", "Ga", "Ga", "Ga", "Ga", "Ga"], "cell": [[14.736743, 0.0, 0.0], [0.0, 3.039, 0.0], [3.354943, 0.0, 4.591424]], "positions": [[3.277479, 0.0, 0.996339], [10.645851, 1.5195, 0.996339], [13.043268, 0.0, 1.010113], [5.674897, 1.5195, 1.010113], [8.198485, 0.0, 1.216727], [15.566856, 1.5195, 1.216727], [9.893202, 0.0, 3.374697], [2.52483, 1.5195, 3.374697], [5.048419, 0.0, 3.581311], [12.41679, 1.5195, 3.581311], [14.814208, 0.0, 3.595085], [7.445836, 1.5195, 3.595085], [5.030622, 0.0, 0.027549], [12.398994, 1.5195, 0.027549], [13.061064, 0.0, 4.563876], [5.692693, 1.5195, 4.563876], [14.70209, 0.0, 1.767698], [7.333718, 1.5195, 1.767698], [3.389597, 0.0, 2.823726], [10.757969, 1.5195, 2.823726]]}, "structure_after_relaxing_A": {"symbols": ["O", "O", "O", "O", "O", "O", "O", "O", "O", "O", "O", "O", "Al", "Al", "Al", "Ga", "Ga", "Ga", "Ga", "Ga"], "cell": [[14.736743, 0.0, 0.0], [0.0, 3.039, 0.0], [3.445136, 0.0, 4.581232]], "positions": [[3.366894, 0.0, 0.989491], [10.685802, 1.5195, 0.977762], [13.026165, -0.0, 0.95332], [5.727219, 1.5195, 0.944212], [8.285823, -0.0, 1.168453], [15.57376, 1.5195, 1.206812], [9.942238, 0.0, 3.404323], [2.515341, 1.5195, 3.410379], [5.099283, 0.0, 3.573707], [12.503908, 1.5195, 3.625281], [14.843493, 0.0, 3.618085], [7.559053, 1.5195, 3.590447], [5.052019, 0.0, 0.01432], [12.354915, 1.5195, 0.018298], [13.170861, 0.0, 4.571819], [5.798531, 1.5195, 4.563366], [14.681985, -0.0, 1.752213], [7.394393, 1.5195, 1.723624], [3.406225, 0.0, 2.856964], [10.83089, 1.5195, 2.849446]]}}], "superlattice": {"thicknesses_A": {"β-Al₀.₇₅Ga₁.₂₅O₃": 13.7, "β-Al₁.₅In₀.₅O₃": 14.1}, "atoms_held": [1, 4, 7, 10, 13, 16, 19, 22, 25, 28, 31, 34, 37, 40, 43, 46, 49, 52, 55, 58, 61, 64, 67, 70, 73, 76, 79, 82, 85, 88, 91, 94, 97, 100, 103, 106, 109, 112, 115, 118], "structure_before_relaxing_A": {"symbols": ["O", "O", "O", "O", "O", "O", "O", "O", "O", "O", "O", "O", "O", "O", "O", "O", "O", "O", "O", "O", "O", "O", "O", "O", "O", "O", "O", "O", "O", "O", "O", "O", "O", "O", "O", "O", "Al", "Al", "Al", "Al", "Al", "Al", "Al", "Al", "Al", "Ga", "Ga", "Ga", "Ga", "Ga", "Ga", "Ga", "Ga", "Ga", "Ga", "Ga", "Ga", "Ga", "Ga", "Ga", "O", "O", "O", "O", "O", "O", "O", "O", "O", "O", "O", "O", "O", "O", "O", "O", "O", "O", "O", "O", "O", "O", "O", "O", "O", "O", "O", "O", "O", "O", "O", "O", "O", "O", "O", "O", "In", "In", "In", "Al", "Al", "Al", "In", "In", "In", "Al", "Al", "Al", "Al", "Al", "Al", "Al", "Al", "Al", "Al", "Al", "Al", "Al", "Al", "Al"], "cell": [[14.736743, 0.0, 0.0], [0.0, 3.039, 0.0], [5.889442, 0.0, 27.795981]], "positions": [[3.366894, 0.0, 0.989491], [6.81203, 0.0, 5.570723], [10.257166, 0.0, 10.151955], [10.685802, 1.5195, 0.977762], [14.130938, 1.5195, 5.558994], [2.839331, 1.5195, 10.140226], [13.026165, 0.0, 0.95332], [1.734558, 0.0, 5.534552], [5.179694, 0.0, 10.115784], [5.727219, 1.5195, 0.944212], [9.172355, 1.5195, 5.525444], [12.617491, 1.5195, 10.106676], [8.285823, 0.0, 1.168453], [11.730959, 0.0, 5.749685], [15.176095, 0.0, 10.330917], [0.837017, 1.5195, 1.206812], [4.282153, 1.5195, 5.788044], [7.727289, 1.5195, 10.369276], [9.942238, 0.0, 3.404323], [13.387374, 0.0, 7.985555], [16.83251, 0.0, 12.566787], [2.515341, 1.5195, 3.410379], [5.960477, 1.5195, 7.991611], [9.405613, 1.5195, 12.572843], [5.099283, 0.0, 3.573707], [8.544419, 0.0, 8.154939], [11.989555, 0.0, 12.736171], [12.503908, 1.5195, 3.625281], [15.949044, 1.5195, 8.206513], [4.657437, 1.5195, 12.787745], [14.843493, 0.0, 3.618085], [3.551886, 0.0, 8.199317], [6.997022, 0.0, 12.780549], [7.559053, 1.5195, 3.590447], [11.004189, 1.5195, 8.171679], [14.449325, 1.5195, 12.752911], [5.052019, 0.0, 0.01432], [8.497155, 0.0, 4.595552], [11.942291, 0.0, 9.176784], [12.354915, 1.5195, 0.018298], [1.063308, 1.5195, 4.59953], [4.508444, 1.5195, 9.180762], [13.170861, 0.0, 4.571819], [16.615997, 0.0, 9.153051], [5.32439, 0.0, 13.734283], [5.798531, 1.5195, 4.563366], [9.243667, 1.5195, 9.144598], [12.688803, 1.5195, 13.72583], [14.681985, 0.0, 1.752213], [3.390378, 0.0, 6.333445], [6.835514, 0.0, 10.914677], [7.394393, 1.5195, 1.723624], [10.839529, 1.5195, 6.304856], [14.284665, 1.5195, 10.886088], [3.406225, 0.0, 2.856964], [6.851361, 0.0, 7.438196], [10.296497, 0.0, 12.019428], [10.83089, 1.5195, 2.849446], [14.276026, 1.5195, 7.430678], [2.984419, 1.5195, 12.01191], [13.444236, 0.0, 14.846373], [16.874495, 0.0, 19.530468], [5.568011, 0.0, 24.214563], [6.518286, 1.5195, 14.787494], [9.948545, 1.5195, 19.471589], [13.378804, 1.5195, 24.155684], [8.830804, 0.0, 14.65509], [12.261063, 0.0, 19.339185], [15.691322, 0.0, 24.02328], [16.060456, 1.5195, 14.899531], [4.753972, 1.5195, 19.583626], [8.184231, 1.5195, 24.267721], [3.676996, 0.0, 15.136767], [7.107255, 0.0, 19.820862], [10.537514, 0.0, 24.504957], [11.130319, 1.5195, 15.010091], [14.560578, 1.5195, 19.694186], [17.990837, 1.5195, 24.378281], [5.687336, 0.0, 17.03472], [9.117595, 0.0, 21.718815], [12.547854, 0.0, 26.40291], [12.970757, 1.5195, 17.161396], [16.401016, 1.5195, 21.845491], [19.831275, 1.5195, 26.529586], [15.270271, 0.0, 17.516397], [18.70053, 0.0, 22.200492], [7.394046, 0.0, 26.884587], [8.040619, 1.5195, 17.271956], [11.470878, 1.5195, 21.956051], [14.901137, 1.5195, 26.640146], [10.656839, 0.0, 17.325114], [14.087098, 0.0, 22.009209], [17.517357, 0.0, 26.693304], [17.58279, 1.5195, 17.383993], [6.276306, 1.5195, 22.068088], [9.706565, 1.5195, 26.752183], [15.309059, 0.0, 13.720134], [4.002575, 0.0, 18.404229], [7.432834, 0.0, 23.088324], [8.168994, 1.5195, 13.70991], [11.599253, 1.5195, 18.394005], [15.029512, 1.5195, 23.0781], [8.792016, 0.0, 18.451353], [12.222275, 0.0, 23.135448], [9.763092, 0.0, 0.023562], [15.932081, 1.5195, 18.461577], [19.36234, 1.5195, 23.145672], [2.166414, 1.5195, 0.033786], [10.386188, 0.0, 15.526856], [13.816447, 0.0, 20.210951], [17.246706, 0.0, 24.895046], [17.624138, 1.5195, 15.614269], [6.317654, 1.5195, 20.298364], [9.747913, 1.5195, 24.982459], [13.714887, 0.0, 16.64463], [17.145146, 0.0, 21.328725], [5.838662, 0.0, 26.01282], [6.476938, 1.5195, 16.557218], [9.907197, 1.5195, 21.241313], [13.337456, 1.5195, 25.925408]]}, "structure_after_relaxing_A": {"symbols": ["O", "O", "O", "O", "O", "O", "O", "O", "O", "O", "O", "O", "O", "O", "O", "O", "O", "O", "O", "O", "O", "O", "O", "O", "O", "O", "O", "O", "O", "O", "O", "O", "O", "O", "O", "O", "Al", "Al", "Al", "Al", "Al", "Al", "Al", "Al", "Al", "Ga", "Ga", "Ga", "Ga", "Ga", "Ga", "Ga", "Ga", "Ga", "Ga", "Ga", "Ga", "Ga", "Ga", "Ga", "O", "O", "O", "O", "O", "O", "O", "O", "O", "O", "O", "O", "O", "O", "O", "O", "O", "O", "O", "O", "O", "O", "O", "O", "O", "O", "O", "O", "O", "O", "O", "O", "O", "O", "O", "O", "In", "In", "In", "Al", "Al", "Al", "In", "In", "In", "Al", "Al", "Al", "Al", "Al", "Al", "Al", "Al", "Al", "Al", "Al", "Al", "Al", "Al", "Al"], "cell": [[14.736743, 0.0, 0.0], [0.0, 3.039, 0.0], [5.889442, 0.0, 27.795981]], "positions": [[3.273853, -0.0, 0.922255], [6.81203, 0.0, 5.570723], [10.248699, -0.0, 10.150579], [10.886527, 1.5195, 0.99739], [14.130938, 1.5195, 5.558994], [2.856274, 1.5195, 10.097777], [13.159812, 0.0, 0.854009], [1.734558, 0.0, 5.534552], [5.174113, -0.0, 10.148283], [5.603233, 1.5195, 0.875243], [9.172355, 1.5195, 5.525444], [12.592237, 1.5195, 10.090609], [8.0527, -0.0, 1.261006], [11.730959, 0.0, 5.749685], [15.176551, -0.0, 10.34804], [0.929783, 1.5195, 1.194437], [4.282153, 1.5195, 5.788044], [7.710298, 1.5195, 10.367766], [9.938241, 0.0, 3.372649], [13.387374, 0.0, 7.985555], [17.043471, 0.0, 12.467435], [2.535278, 1.5195, 3.414923], [5.960477, 1.5195, 7.991611], [9.379691, 1.5195, 12.555769], [5.101459, 0.0, 3.533996], [8.544419, 0.0, 8.154939], [11.907014, -0.0, 12.823877], [12.521723, 1.5195, 3.639182], [15.949044, 1.5195, 8.206513], [4.741738, 1.5195, 12.867317], [14.85614, 0.0, 3.605228], [3.551886, 0.0, 8.199317], [7.035818, 0.0, 12.833053], [7.534643, 1.5195, 3.629479], [11.004189, 1.5195, 8.171679], [14.263941, 1.5195, 12.71248], [4.945654, -0.0, -0.050942], [8.497155, 0.0, 4.595552], [11.924782, -0.0, 9.166285], [12.514632, 1.5195, -0.092445], [1.063308, 1.5195, 4.59953], [4.514851, 1.5195, 9.166004], [13.185541, 0.0, 4.57146], [16.615997, 0.0, 9.153051], [5.382558, 0.0, 13.8119], [5.784798, 1.5195, 4.573675], [9.243667, 1.5195, 9.144598], [12.562089, 1.5195, 13.838213], [14.768738, 0.0, 1.722216], [3.390378, 0.0, 6.333445], [6.844112, -0.0, 10.965694], [7.190445, 1.5195, 1.794705], [10.839529, 1.5195, 6.304856], [14.250579, 1.5195, 10.855556], [3.393407, 0.0, 2.793564], [6.851361, 0.0, 7.438196], [10.266557, -0.0, 12.024036], [10.863903, 1.5195, 2.863928], [14.276026, 1.5195, 7.430678], [3.164221, 1.5195, 11.936608], [13.520439, 0.0, 14.90665], [16.874495, 0.0, 19.530468], [5.565518, -0.0, 24.211359], [6.331443, 1.5195, 14.786508], [9.948545, 1.5195, 19.471589], [13.324025, 1.5195, 24.21576], [8.718402, -0.0, 14.743735], [12.261063, 0.0, 19.339185], [15.67951, -0.0, 24.011562], [16.203919, 1.5195, 14.918895], [4.753972, 1.5195, 19.583626], [8.18961, 1.5195, 24.292621], [3.904731, 0.0, 15.046504], [7.107255, 0.0, 19.820862], [10.519073, 0.0, 24.45758], [11.047263, 1.5195, 15.03577], [14.560578, 1.5195, 19.694186], [17.988252, 1.5195, 24.368417], [5.713003, -0.0, 17.093154], [9.117595, 0.0, 21.718815], [12.323273, -0.0, 26.500166], [12.972289, 1.5195, 17.172292], [16.401016, 1.5195, 21.845491], [19.85099, 1.5195, 26.533979], [15.288506, 0.0, 17.536056], [18.70053, 0.0, 22.200492], [7.4674, 0.0, 26.802364], [8.046079, 1.5195, 17.245848], [11.470878, 1.5195, 21.956051], [14.772349, 1.5195, 26.620822], [10.654077, -0.0, 17.342295], [14.087098, 0.0, 22.009209], [17.485428, -0.0, 26.652023], [17.640439, 1.5195, 17.327494], [6.276306, 1.5195, 22.068088], [9.875874, 1.5195, 26.766229], [15.389709, 0.0, 13.772502], [4.002575, 0.0, 18.404229], [7.44677, 0.0, 23.098014], [8.019285, 1.5195, 13.823856], [11.599253, 1.5195, 18.394005], [15.014223, 1.5195, 23.088188], [8.776862, -0.0, 18.45427], [12.222275, 0.0, 23.135448], [9.711626, -0.0, -0.035187], [15.951407, 1.5195, 18.459732], [19.36234, 1.5195, 23.145672], [2.286611, 1.5195, -0.079011], [10.308336, -0.0, 15.567702], [13.816447, 0.0, 20.210951], [17.236396, 0.0, 24.856684], [17.811944, 1.5195, 15.540573], [6.317654, 1.5195, 20.298364], [9.776738, 1.5195, 24.986341], [13.732512, -0.0, 16.699896], [17.145146, 0.0, 21.328725], [5.863677, 0.0, 25.998805], [6.453578, 1.5195, 16.562541], [9.907197, 1.5195, 21.241313], [13.15577, 1.5195, 26.006283]]}}, "run_times": ["r²SCAN relaxation of a strained layer in the DFT code (20 atoms): 45 s on 16 vCPUs (AMD EPYC).", "r²SCAN bands and permittivity of a strained layer in the DFT code (20 atoms): 75 s on 16 vCPUs (AMD EPYC).", "r²SCAN, HSE06, dielectric-dependent hybrid and spin–orbit levels of a strained layer in the DFT code (20 atoms): 57 s on 16 vCPUs (AMD EPYC).", "r²SCAN relaxation of a strained layer in the DFT code (20 atoms): 46 s on 16 vCPUs (Intel Xeon).", "r²SCAN bands and permittivity of a strained layer in the DFT code (20 atoms): 166 s on 16 vCPUs (AMD EPYC).", "r²SCAN, HSE06, dielectric-dependent hybrid and spin–orbit levels of a strained layer in the DFT code (20 atoms): 38 s on 16 vCPUs (AMD EPYC).", "r²SCAN relaxation of the superlattice (120 atoms): 92 s on 16 vCPUs (Intel Xeon)."]}